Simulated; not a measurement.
{"formula": "ScMgAuZn", "space_group": "F-43m", "property": "Bader charges", "method": {"name": "r²SCAN, with Bader's analysis of the density", "program": "our DFT code", "known_error": "In our tests on over 100 crystals, our DFT code's and VASP's mean charges of an element differed by 0.01 e in the median, and by about 0.3 e at most, in perchlorates, where our DFT code's match a calculation with all the electrons."}, "notes": ["A Bader charge is not an oxidation state: in a salt it's usually smaller, and in an alloy it also counts how the atoms share the space.", "Our own script averages the atoms' charges, and gives any maximum of the density on a bond between two like atoms of a non-metal or metalloid to those atoms.", "Electrons between the atoms, as in an electride, count as an atom's unless the density has a maximum there.", "The values leave out spin–orbit coupling."], "structure": {"cell": {"a": 6.588}, "sites": [["Sc", "4a", 0, 0, 0], ["Mg", "4b", 0.5, 0.5, 0.5], ["Au", "4c", 0.25, 0.25, 0.25], ["Zn", "4d", 0.75, 0.75, 0.75]], "relaxed_in": "r²SCAN", "starting_structure": "a calculated one from the Alexandria database"}, "values": {"mean_charges_e": {"Sc": 1.54, "Mg": 1.57, "Au": -2.2, "Zn": -0.92}, "mean_basin_volumes_Å3": {"Sc": 11.3, "Mg": 6.0, "Au": 31.9, "Zn": 22.2}}, "ground_state": {"method": "r²SCAN", "program": "our DFT code", "energy_above_hull_meV_per_atom": 0, "magnetic_order": "none"}, "run_times": {"this_property": ["Our DFT code, r²SCAN single point with Bader charges (4 atoms, 14×14×14 k-mesh): 7 s on 4 vCPUs (AMD EPYC)."]}}